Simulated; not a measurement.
{"material": "amorphous Ag₂₅Se₇₅", "nominal_atomic_percent": {"Ag": 25.0, "Se": 75.0}, "how_its_cells_were_made": "The learned potential PET-MAD-S 1.6 cooled 6 melts of about 100 atoms (starting temperature 700 to 800 K) at 5.5 to 6.2 K/ps, under 1 GPa and with its pressure corrected to DFT's, to 45% of their starting temperature, and then to 300 K in a few ps. VASP, in r²SCAN+rVV10 without spin, then relaxed each glass's atoms and volume at 0 K. The melts were cooled under a load, which was chosen to bring six trial glasses near their measured densities. So fast a quench leaves more disorder than a real glass has, and the composition may really crystallise or unmix.", "cell": "Number 3 of 6. One cell's values scatter about the glass's.", "atoms_in_the_cell": {"Ag": 24, "Se": 73}, "structure": {"method": "A learned potential's quench, last relaxed in r²SCAN+rVV10 by our DFT code.", "cubic_cell_side_angstrom": 13.435, "positions_angstrom": {"Ag": [[7.43, 1.25, 11.02], [8.84, 6.59, 6.65], [7.5, 11.05, 13.11], [2.27, 9.32, 9.91], [9.29, 9.04, 9.18], [5.87, 4.99, 10.81], [1.93, 7.36, 2.22], [7.21, 8.59, 3.46], [11.42, 8.53, 3.8], [4.8, 3.11, 7.52], [7.46, 0.35, 6.24], [4.04, 10.6, 5.07], [9.95, 2.6, 2.18], [2.12, 2.45, 0.07], [11.69, 5.58, 1.15], [9.38, 3.71, 6.01], [2.17, 13.43, 10.03], [0.95, 4.08, 6.48], [0.58, 4.59, 11.55], [12.02, 1.24, 12.28], [6.09, 11.37, 10.53], [12.09, 11.51, 8.65], [0.69, 10.5, 0.86], [5.13, 10.77, 7.77]], "Se": [[6.26, 1.24, 8.48], [2.39, 10.37, 7.52], [5.38, 12.7, 12.67], [1.9, 11.36, 11.65], [13.4, 7.9, 9.89], [10.99, 0.37, 9.62], [2.82, 5.8, 12.3], [8.99, 12.73, 10.57], [2.27, 9.87, 3.07], [8.23, 6.25, 4.19], [5.1, 8.21, 4.97], [9.31, 11.91, 4.49], [11.27, 10.35, 11.52], [1.08, 13.1, 1.29], [3.43, 5.08, 6.61], [0.87, 5.93, 8.88], [6.77, 12.35, 3.05], [11.7, 5.68, 11.96], [8.09, 10.21, 5.64], [4.61, 13.04, 8.86], [13.16, 3.19, 0.66], [8.05, 4.45, 9.46], [9.8, 1.23, 7.56], [3.86, 2.06, 11.51], [6.4, 7.48, 11.44], [11.75, 4.35, 8.8], [6.03, 7.75, 0.43], [6.0, 10.41, 2.01], [12.67, 0.05, 2.66], [0.58, 2.01, 10.81], [2.24, 8.08, 12.46], [8.48, 1.97, 4.3], [1.66, 1.86, 5.11], [11.37, 11.91, 5.84], [9.52, 12.42, 0.84], [8.38, 4.75, 12.81], [10.0, 8.88, 6.15], [7.1, 4.65, 7.17], [5.98, 2.75, 12.41], [13.28, 2.46, 8.55], [6.22, 5.05, 4.58], [11.45, 0.82, 5.97], [0.2, 8.02, 0.25], [6.47, 2.94, 3.54], [12.57, 2.44, 2.84], [8.16, 11.32, 8.85], [1.07, 12.28, 7.8], [5.87, 8.4, 7.18], [9.46, 9.33, 2.29], [3.67, 11.19, 13.23], [2.73, 3.31, 3.63], [11.86, 8.87, 8.36], [9.22, 9.22, 11.96], [9.67, 1.19, 13.39], [12.02, 5.95, 3.67], [3.26, 1.12, 6.72], [0.96, 7.94, 5.85], [3.32, 5.33, 1.22], [3.27, 6.58, 8.4], [11.64, 11.59, 0.1], [0.87, 6.12, 4.28], [9.5, 6.34, 9.11], [4.95, 8.97, 10.37], [8.98, 5.0, 1.66], [5.74, 5.62, 1.2], [11.74, 4.69, 6.43], [5.23, 12.9, 4.86], [3.66, 3.84, 9.94], [10.25, 3.82, 11.77], [0.36, 9.73, 4.48], [3.83, 1.69, 2.04], [9.77, 7.87, 0.51], [3.03, 13.13, 2.82]]}}, "density": {"method": "The volume that VASP's r²SCAN+rVV10 gave after the learned potential's quench.", "known_error": "It was about 4% under the measured density in 32 chalcogenide glasses and films.", "g_per_cm3": 5.72}, "thermal_conductivity": {"method": "Calculated by the harmonic theory of Allen and Feldman, in r²SCAN+rVV10 without spin, by our plane-wave PAW DFT code. That relaxed the cell's atoms again at its volume, to 0.003 eV/Å, and found its force constants by perturbation theory, at 420 eV and Γ. They were interpolated to 4×4×4 wavevectors. The long-ranged forces of the Born charges are left out in this cell, where the filled and empty levels at that k-point, which may be a defect's, lie within 0.5 eV, and the levels there are smeared by 0.05 eV. A mode's diffusivity sums its couplings to the others by the heat flux, and we gave that sum's delta function a Gaussian's standard deviation of 0.35 meV, which is four spacings of the lower half of the modes. The modes have Bose–Einstein statistics, and the structure is frozen at every temperature. Anharmonicity, the long free paths of sound waves, any electrons' heat and a film's interfaces are left out.", "known_error": "It usually reads low, and it failed its check on changes. For about 35 chalcogenide glasses and films at room temperature, it gave a median of about 0.75 of the measured value, and 0.6 to 1.15 for eight in ten. Most bulk selenides read about 0.7, as did Ge₂Sb₂Te₅, the best-measured film, while one laboratory's films and two Te-rich glasses mostly read high. It followed the changes among bulk Ge–Ga–Se glasses, but among like tellurides it did worse than assuming none. Other temperatures are unchecked, and many such glasses soften or crystallise below 600 K.", "cautions": ["Some of these results are doubtful; see the notes after them."], "at_300_k_w_per_m_k": 0.186, "along_x_y_and_z_at_300_k_w_per_m_k": [0.173, 0.188, 0.196], "by_temperature_w_per_m_k": {"100 K": 0.172, "150 K": 0.18, "200 K": 0.183, "250 K": 0.185, "300 K": 0.186, "400 K": 0.186, "500 K": 0.187, "600 K": 0.187}, "notes_on_the_results": {"cautions": ["In this cell, some interpolated modes away from Γ are imaginary, and are left out."]}}, "run_times": ["r²SCAN+rVV10 relaxation, perturbation theory and Allen–Feldman sums in our DFT code (97 atoms): 3,114 s on 16 vCPUs (AMD EPYC)."]}